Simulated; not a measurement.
{"material": "amorphous Ge₃₀Se₄₈Te₂₂", "nominal_atomic_percent": {"Ge": 30.0, "Se": 48.0, "Te": 22.0}, "how_its_cells_were_made": "A learned potential (a NEP) cooled 6 melts of about 100 atoms (starting temperature 1200 K) at 0.7 K/ps, under 0.3 GPa, and another, PET-MAD, annealed them. VASP, in r²SCAN+rVV10 without spin, then relaxed each glass's atoms and volume at 0 K. The melts were cooled under a load, which was chosen to bring six trial glasses near their measured densities. So fast a quench leaves more disorder than a real glass has, and the composition may really crystallise or unmix.", "cell": "Number 1 of 6. One cell's values scatter about the glass's.", "atoms_in_the_cell": {"Ge": 30, "Se": 48, "Te": 22}, "structure": {"method": "A learned potential's quench, last relaxed in r²SCAN+rVV10 by our DFT code.", "cubic_cell_side_angstrom": 14.811, "positions_angstrom": {"Ge": [[3.38, 8.21, 8.2], [5.82, 14.64, 12.76], [2.48, 4.46, 9.88], [1.33, 5.22, 0.64], [2.86, 13.75, 12.63], [8.24, 12.69, 9.44], [8.39, 12.13, 2.49], [9.81, 1.59, 6.24], [11.48, 5.5, 8.95], [14.67, 8.14, 10.94], [12.79, 14.24, 13.59], [5.3, 10.64, 3.46], [7.85, 3.22, 0.82], [8.26, 9.82, 10.13], [4.13, 3.45, 2.26], [14.56, 13.9, 5.79], [13.91, 13.58, 10.49], [14.61, 5.39, 12.28], [9.52, 7.41, 11.53], [3.19, 12.89, 5.31], [10.02, 3.36, 3.72], [2.32, 0.41, 3.62], [1.77, 11.0, 10.3], [7.12, 6.65, 14.28], [14.79, 6.21, 7.37], [0.44, 11.45, 13.75], [11.6, 6.28, 5.49], [14.1, 8.16, 14.52], [11.38, 13.41, 7.45], [10.61, 13.52, 0.83]], "Se": [[14.66, 10.2, 0.84], [12.12, 11.36, 6.58], [1.56, 3.74, 11.92], [11.69, 2.21, 4.93], [12.96, 13.95, 1.15], [13.24, 12.04, 12.54], [3.75, 10.43, 9.13], [2.35, 1.8, 1.77], [3.51, 4.48, 0.14], [3.29, 9.77, 2.55], [6.58, 4.91, 12.72], [2.21, 12.87, 3.15], [12.32, 3.27, 8.76], [7.82, 10.8, 8.03], [13.15, 7.27, 8.81], [4.82, 11.25, 5.75], [1.72, 13.45, 10.47], [9.98, 6.02, 7.21], [1.31, 7.03, 13.79], [10.3, 5.74, 3.57], [7.26, 7.78, 10.77], [10.45, 14.54, 13.49], [6.86, 14.54, 8.89], [2.03, 10.17, 12.52], [13.18, 0.14, 7.44], [1.47, 13.43, 14.52], [12.55, 8.41, 5.08], [0.33, 1.09, 4.72], [7.26, 14.58, 14.62], [8.1, 2.65, 4.94], [7.83, 11.68, 11.57], [1.46, 12.66, 6.93], [10.51, 5.31, 11.08], [3.77, 1.08, 12.97], [9.48, 14.04, 6.17], [10.54, 9.19, 10.35], [8.68, 10.82, 4.45], [14.52, 10.31, 9.51], [13.56, 4.95, 5.77], [4.84, 12.49, 12.3], [9.31, 14.32, 2.62], [6.07, 12.37, 2.03], [10.1, 2.67, 1.46], [9.75, 11.3, 0.69], [8.33, 3.47, 13.29], [12.84, 8.61, 12.6], [4.12, 0.29, 5.19], [0.97, 4.19, 8.08]], "Te": [[7.47, 0.9, 11.05], [14.01, 1.03, 12.05], [1.39, 8.17, 6.48], [0.82, 5.92, 3.05], [5.57, 7.68, 6.83], [5.27, 3.29, 7.18], [11.58, 8.95, 2.8], [5.31, 8.44, 14.06], [7.23, 8.89, 3.5], [4.27, 7.56, 1.76], [4.23, 2.58, 9.61], [14.0, 4.04, 14.6], [5.97, 1.52, 1.37], [3.27, 6.87, 10.4], [10.79, 13.05, 9.91], [12.72, 6.73, 1.4], [3.33, 5.27, 4.07], [10.01, 2.26, 8.77], [7.03, 5.48, 1.82], [6.52, 5.54, 8.19], [9.6, 7.4, 14.1], [13.07, 12.26, 4.4]]}}, "density": {"method": "The volume that VASP's r²SCAN+rVV10 gave after the learned potential's quench.", "known_error": "It was about 4% under the measured density in 32 chalcogenide glasses and films.", "g_per_cm3": 4.49}, "thermal_conductivity": {"method": "Calculated by the harmonic theory of Allen and Feldman, in r²SCAN+rVV10 without spin, by our plane-wave PAW DFT code. That relaxed the cell's atoms again at its volume, to 0.003 eV/Å, and found its force constants by perturbation theory, at 300 eV and Γ. They were interpolated to 4×4×4 wavevectors, with the long-ranged forces of the Born charges. A mode's diffusivity sums its couplings to the others by the heat flux, and we gave that sum's delta function a Gaussian's standard deviation of 0.36 meV, which is four spacings of the lower half of the modes. The modes have Bose–Einstein statistics, and the structure is frozen at every temperature. Anharmonicity, the long free paths of sound waves, any electrons' heat and a film's interfaces are left out.", "known_error": "It usually reads low, and it failed its check on changes. For about 35 chalcogenide glasses and films at room temperature, it gave a median of about 0.75 of the measured value, and 0.6 to 1.15 for eight in ten. Most bulk selenides read about 0.7, as did Ge₂Sb₂Te₅, the best-measured film, while one laboratory's films and two Te-rich glasses mostly read high. It followed the changes among bulk Ge–Ga–Se glasses, but among like tellurides it did worse than assuming none. Other temperatures are unchecked, and many such glasses soften or crystallise below 600 K.", "at_300_k_w_per_m_k": 0.12, "along_x_y_and_z_at_300_k_w_per_m_k": [0.124, 0.12, 0.116], "by_temperature_w_per_m_k": {"100 K": 0.11, "150 K": 0.115, "200 K": 0.118, "250 K": 0.119, "300 K": 0.12, "400 K": 0.121, "500 K": 0.121, "600 K": 0.121}}, "dielectric_response": {"method": "Perturbation theory in r²SCAN+rVV10 by our DFT code, on one shifted k-point, with the ions' part from the harmonic modes at Γ. One soft mode can dominate that part in a cell.", "known_error": "These weren't checked against measurements, and defect levels in a quenched cell's gap can inflate them. In 99 chalcogenide cells the electronic constant was a median 6% above that of a method in VASP, and the static one 9%.", "electronic_dielectric_constant": 7.63, "static_dielectric_constant": 10.7, "mean_born_charges_e": {"Ge": 2.29, "Se": -1.32, "Te": -0.25}}, "run_times": ["r²SCAN+rVV10 relaxation, perturbation theory with a field and Allen–Feldman sums in our DFT code (100 atoms): 1,283 s on 16 vCPUs (AMD EPYC)."]}